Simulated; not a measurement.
{"formula": "CaNi5Zn7", "space_group": "Imm2", "property": "plasma frequency and Fermi velocity", "method": {"name": "r²SCAN", "program": "The DFT code and BoltzTraP2 26.3.1", "known_error": "In our tests on 28 metals, its plasma frequencies missed the measured ones by 13% in the median and were mostly too high, most of all in the magnets Fe and FeSn, at 1.7 and 2.6 times the measured."}, "notes": ["BoltzTraP2 interpolated the bands from 1408 irreducible k-points. The sums over the Fermi surface are at 300 K, without spin–orbit coupling. The plasma frequency is Drude's, unscreened. All electrons are taken to have one mean free path λ, which isn't calculated. Correlations that make electrons heavier are left out."], "structure": {"cell": {"a": 4.973, "b": 8.441, "c": 8.363}, "sites": [["Ca", "2a", 0, 0, 0], ["Ni", "2b", 0, 0.5, 0.2743], ["Ni", "8e", 0.2486, 0.2505, 0.7584], ["Zn", "2a", 0, 0, 0.3457], ["Zn", "2a", 0, 0, 0.6654], ["Zn", "2b", 0, 0.5, 0.7372], ["Zn", "4d", 0, 0.2843, 0.5044], ["Zn", "4d", 0, 0.345, 0.0163]], "relaxed_in": "r²SCAN", "starting_structure": "a calculated one from the Alexandria database"}, "values": {"plasma_frequency_eV": 4.37, "rms_fermi_velocity_1e5_m_per_s": 5.11, "resistivity_times_mean_free_path_1e-16_ohm_m2": 14.1, "lowest_plasma_frequency_eV": 2.91, "highest_plasma_frequency_eV": 5.55, "resistivity_times_mean_free_path_along_best_axis_1e-16_ohm_m2": 9.16, "resistivity_times_mean_free_path_along_worst_axis_1e-16_ohm_m2": 28.7}, "ground_state": {"method": "r²SCAN", "program": "dft", "energy_above_hull_meV_per_atom": 31, "magnetic_order": "none"}, "notes_on_the_results": {"notes": ["The plasma frequency is 5.55 eV along c, 4.22 along b and 2.91 along a, with a root mean square of 4.37. On their own k-mesh, these sums have 0.38 states per eV and atom at the Fermi level.", "The resistivity times λ is 9.16 × 10⁻¹⁶ Ω m² along c, 14.7 along b and 28.7 along a, with a harmonic mean of 14.1."]}, "run_times": {"this_property": ["r²SCAN single point with band energies, 8 runs (13 atoms, 256 k-points): from 15 s (bands at 89 k-points) to 68 s (bands at 704 k-points) on 16 vCPUs (AMD EPYC), summing to 5.2 min.", "BoltzTraP2, band interpolation and Boltzmann transport, 4 runs (13 atoms, 7 bands): from 6 s (89 irreducible k-points) to 13 s (1,408 irreducible k-points) on 4 vCPUs (AMD EPYC), summing to 32 s.", "Together these used 86 vCPU-minutes."]}}